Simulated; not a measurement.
{"formula": "RbScSn2F8", "space_group": "P-1", "property": "spin–orbit splittings at the band edges", "method": {"name": "r²SCAN with spin–orbit coupling", "program": "dft", "known_error": "In our tests on 11 semiconductors with no atom heavier than tellurium, r²SCAN's split-off energies were typically 5% under the measured ones (in Carrier and Wei, arXiv:cond-mat/0403409), while its gaps are usually too narrow, and its spin splittings have had only one test against measurement (Sakano et al., arXiv:1205.3005)."}, "notes": ["The bands, and so the gap, were made self-consistent with spin–orbit coupling, with no atom moved.", "The crystal has an inversion, which with time reversal keeps every level twofold, so no band's spins are split.", "Coordinates of k are in the reciprocal axes of the conventional cell.", "The remaining notes are on the crystal's structure and ground state.", "The gap of a halide in r²SCAN is typically 25 to 35% too narrow, by our tests."], "caution": "The crystal's structure or ground state is in some doubt; see the notes after the results.", "structure": {"cell": {"a": 5.5, "b": 5.159, "c": 7.46, "alpha": 85.3, "beta": 93.13, "gamma": 85.4}, "sites": [["Rb", "1a", 0, 0, 0], ["Sc", "1b", 0, 0, 0.5], ["Sn", "2i", 0.4661, 0.4936, 0.269], ["F", "2i", 0.0792, 0.7084, 0.3464], ["F", "2i", 0.2537, 0.849, 0.701], ["F", "2i", 0.2618, 0.1827, 0.3688], ["F", "2i", 0.2887, 0.4179, 0.0335]], "relaxed_in": "r²SCAN", "starting_structure": "a calculated one from the Alexandria database"}, "values": {"r²SCAN_gap_without_the_coupling_eV": 3.42, "r²SCAN_gap_with_the_coupling_eV": 3.4, "valence_top_at": "zone-boundary point k = (0.5, 0.5, 0)", "conduction_bottom_at": "Γ", "valence_spin_splitting_meV": 0, "valence_spin_splitting_coefficient_α_eV_Å": 0, "conduction_spin_splitting_meV": 0, "conduction_spin_splitting_coefficient_α_eV_Å": 0}, "ground_state": {"method": "r²SCAN", "program": "dft", "energy_above_hull_meV_per_atom": 47, "magnetic_order": "none"}, "notes_on_the_results": {"notes": ["Without the coupling, neither edge is a threefold level that lies clear of the other bands, so no split-off energy is given.", "The remaining notes are on the crystal's structure and ground state.", "The crystal's relaxation moved far from the starting structure."]}, "run_times": {"this_property": ["r²SCAN+SOC single point with band energies (12 atoms, 60 k-points, with a search for the band edges over many further k-points): 15 s on 16 vCPUs (Intel Xeon)."]}}